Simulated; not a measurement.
{"formula": "Sr2PtZn3Ga4", "space_group": "P-4m2", "property": "Bader charges", "method": {"name": "r²SCAN, with Bader's analysis of the density", "program": "our DFT code", "known_error": "In our tests on over 100 crystals, our DFT code's and VASP's mean charges of an element differed by 0.01 e in the median, and by about 0.3 e at most, in perchlorates, where our DFT code's match a calculation with all the electrons."}, "notes": ["Sites are numbered by element in the order of the structure's list, and are given only where an element's atoms differ by 0.05 e or more.", "A Bader charge is not an oxidation state: in a salt it's usually smaller, and in an alloy it also counts how the atoms share the space.", "Our own script averages the atoms' charges, and gives any maximum of the density on a bond between two like atoms of a non-metal or metalloid to those atoms.", "Electrons between the atoms, as in an electride, count as an atom's unless the density has a maximum there.", "The values leave out spin–orbit coupling."], "structure": {"cell": {"a": 4.345, "c": 10.636}, "sites": [["Sr", "2g", 0, 0.5, 0.2464], ["Pt", "1a", 0, 0, 0], ["Zn", "1b", 0.5, 0.5, 0], ["Zn", "2g", 0, 0.5, 0.6342], ["Ga", "1c", 0.5, 0.5, 0.5], ["Ga", "1d", 0, 0, 0.5], ["Ga", "2g", 0, 0.5, 0.8762]], "relaxed_in": "r²SCAN", "starting_structure": "a calculated one from the Alexandria database"}, "values": {"mean_charges_e": {"Sr": 1.38, "Pt": -1.25, "Zn": -0.25, "Ga": -0.19}, "charges_of_unlike_sites_e": {"Zn1": -0.03, "Zn2": -0.36, "Ga1": -0.29, "Ga2": -0.3, "Ga3": -0.09}, "mean_basin_volumes_Å3": {"Sr": 18.8, "Pt": 26.1, "Zn": 18.8, "Ga": 20.2}}, "ground_state": {"method": "r²SCAN", "program": "our DFT code", "energy_above_hull_meV_per_atom": 52, "magnetic_order": "none"}, "run_times": {"this_property": ["Our DFT code, r²SCAN single point with Bader charges (10 atoms, 432 k-points): 40 s on 4 vCPUs (AMD EPYC)."]}}